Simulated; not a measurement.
{"material": "amorphous Si₆₇Zr₁₇Al₉Mg₇ oxynitride with 28% N", "nominal_atomic_percent": {"Al": 3.39, "Mg": 2.64, "N": 17.45, "O": 44.87, "Si": 25.25, "Zr": 6.41}, "how_its_cells_were_made": "The learned potential PET-MAD-S 1.6 cooled 6 melts of about 100 atoms (starting temperature 3700 to 4500 K) at 81 to 99 K/ps, with its pressure corrected to DFT's, to 45% of their starting temperature, and then to 300 K in a few ps. VASP, in r²SCAN+rVV10 without spin, then relaxed each glass's atoms and volume at 0 K. Springs kept the hot anions from pairing. So fast a quench leaves more disorder than a real glass has, and the composition may really crystallise or unmix.", "cell": "Number 3 of 6. One cell's values scatter about the glass's.", "atoms_in_the_cell": {"Al": 3, "Mg": 3, "N": 17, "O": 44, "Si": 25, "Zr": 6}, "structure": {"method": "A learned potential's quench, last relaxed in r²SCAN+rVV10 by our DFT code.", "cubic_cell_side_angstrom": 10.574, "positions_angstrom": {"Al": [[8.78, 0.05, 4.71], [6.38, 5.04, 9.6], [0.51, 5.16, 7.06]], "Mg": [[9.85, 3.48, 9.4], [7.31, 1.66, 8.42], [1.83, 1.23, 10.15]], "N": [[3.69, 9.67, 6.85], [7.49, 7.75, 8.18], [8.92, 9.08, 6.23], [10.45, 0.23, 3.72], [1.4, 7.66, 10.45], [3.49, 7.03, 5.78], [10.11, 5.5, 3.31], [9.62, 6.49, 6.96], [7.91, 2.78, 6.84], [1.35, 5.18, 5.43], [3.9, 1.23, 4.56], [10.24, 7.92, 1.95], [8.04, 4.97, 8.67], [1.07, 3.2, 10.42], [1.46, 5.49, 8.68], [1.18, 8.0, 7.29], [2.67, 4.75, 0.93]], "O": [[6.76, 3.02, 2.66], [3.16, 7.76, 8.62], [1.63, 2.27, 5.23], [2.1, 1.67, 1.63], [5.15, 5.03, 2.14], [10.19, 5.39, 0.72], [7.94, 0.78, 1.81], [7.04, 5.39, 6.08], [1.26, 3.63, 2.99], [0.1, 7.8, 4.71], [9.88, 3.53, 4.95], [5.32, 8.77, 9.7], [10.41, 3.56, 7.44], [5.67, 7.08, 3.94], [3.38, 10.48, 9.9], [7.27, 8.69, 1.54], [2.54, 9.66, 1.83], [7.84, 5.36, 1.9], [2.99, 6.01, 3.36], [4.02, 9.22, 4.24], [0.0, 0.17, 0.36], [3.71, 2.41, 6.92], [3.47, 3.66, 9.16], [3.7, 4.12, 4.98], [9.58, 7.15, 9.69], [5.29, 1.66, 8.79], [4.44, 2.53, 1.75], [10.02, 1.16, 6.08], [0.77, 0.81, 8.61], [5.3, 6.21, 8.74], [5.85, 8.34, 6.06], [5.8, 3.94, 7.94], [8.94, 1.74, 9.47], [9.25, 3.15, 2.04], [6.15, 3.71, 0.1], [8.23, 1.68, 4.24], [1.78, 10.27, 5.35], [7.43, 9.81, 3.9], [9.18, 9.78, 8.89], [6.87, 10.38, 7.84], [5.48, 10.42, 2.02], [8.25, 7.26, 3.75], [6.74, 6.62, 0.01], [4.2, 7.16, 1.32]], "Si": [[2.9, 5.6, 4.95], [9.87, 7.15, 3.44], [3.4, 10.34, 5.3], [7.3, 4.27, 7.21], [8.11, 2.14, 2.73], [7.04, 10.08, 2.35], [10.48, 7.03, 0.49], [10.01, 0.51, 9.41], [8.73, 6.53, 8.45], [1.73, 3.3, 1.46], [0.73, 0.9, 5.03], [10.31, 7.95, 6.32], [3.66, 5.72, 1.91], [4.74, 7.92, 4.95], [4.53, 2.97, 8.19], [9.32, 4.78, 2.0], [3.25, 2.6, 5.36], [2.89, 8.15, 6.99], [5.67, 3.54, 1.62], [0.45, 4.4, 4.21], [9.49, 2.75, 6.31], [2.16, 4.39, 9.84], [1.58, 7.18, 8.83], [8.12, 9.33, 7.78], [6.16, 7.45, 9.28]], "Zr": [[6.67, 6.9, 2.12], [3.85, 0.8, 2.48], [3.27, 8.62, 0.23], [7.44, 7.27, 5.62], [4.79, 10.3, 8.45], [0.49, 9.88, 2.04]]}}, "density": {"method": "The volume that VASP's r²SCAN+rVV10 gave after the learned potential's quench.", "known_error": "It was 4% from the measured density (root mean square) in 45 oxide glasses and dense films.", "g_per_cm3": 3.29}, "thermal_conductivity": {"method": "Calculated by the harmonic theory of Allen and Feldman, in r²SCAN+rVV10 without spin, by our plane-wave PAW DFT code. That relaxed the cell's atoms again at its volume, to 0.003 eV/Å, and found its force constants by perturbation theory, at 500 eV and Γ. They were interpolated to 4×4×4 wavevectors, with the long-ranged forces of the Born charges. A mode's diffusivity sums its couplings to the others by the heat flux, and we gave that sum's delta function a Gaussian's standard deviation of 1.6 meV, which is four spacings of the lower half of the modes. The modes have Bose–Einstein statistics, and the structure is frozen at every temperature. Anharmonicity, the long free paths of sound waves, any electrons' heat and a film's interfaces are left out.", "known_error": "It usually reads low, and it failed its check on films. For about 55 bulk oxide glasses at room temperature, it gave a median 0.8 of the measured value, and 0.65 to 1.1 for eight in ten. About a quarter of those were measured as diffusivities, which we multiplied by our own heat capacities. For 19 oxide and nitride films the median was 0.8 too, but that range was 0.5 to 1.6, and it predicted the changes between one laboratory's films no better than assuming none. In–Zn and In–Ga–Zn oxides read 0.45 to 0.75, and no oxide of Hf or Zr could be checked. Other temperatures are nearly unchecked, and the cold values can be much lower still, as Si₃N₄'s was at 100 K.", "at_300_k_w_per_m_k": 0.969, "along_x_y_and_z_at_300_k_w_per_m_k": [0.907, 1.08, 0.921], "by_temperature_w_per_m_k": {"100 K": 0.441, "150 K": 0.638, "200 K": 0.781, "250 K": 0.888, "300 K": 0.969, "400 K": 1.08, "500 K": 1.15, "600 K": 1.19}}, "dielectric_response": {"method": "Perturbation theory in r²SCAN+rVV10 by our DFT code, on a shifted 2×2×2 mesh, with the ions' part from the harmonic modes at Γ. One soft mode can dominate that part in a cell.", "known_error": "These weren't themselves checked against measurements. In 356 oxide cells both constants were a median 2% above those of a method in VASP, whose static constant erred by about 25% against measured oxides. That one was 1.6 to 1.8 times too high for five of nine films with much La or Zr, and only 0.4 to 0.6 of the four highest measured constants, those of Nb₂O₅, SrTa₂O₆, LaLuO₃ and a bismuth borate.", "electronic_dielectric_constant": 3.28, "static_dielectric_constant": 8.15, "mean_born_charges_e": {"Al": 2.82, "Mg": 2.11, "N": -2.26, "O": -1.97, "Si": 3.33, "Zr": 4.53}}, "run_times": ["r²SCAN+rVV10 relaxation, perturbation theory with a field and Allen–Feldman sums in our DFT code (98 atoms): 387 s on 16 vCPUs (AMD EPYC)."]}